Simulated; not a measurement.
{"property": "binding energies and charge levels of a defect pair", "host": "monoclinic ZrO₂", "formula": "ZrO2", "space_group": "P2_1/c", "defect": "F on a site of O next to Sr on a site of Zr", "symbol": "F_O–Sr_Zr", "method": "The defects' values and the gaps are calculated by DFT, and not measured. The main ones are the hybrid HSE06's, with PBE0's and r²SCAN's beside them where those were obtained. The program is the DFT code, a plane-wave PAW code, at 420 eV, with one mean-value k-point in each supercell. In every functional the cell is held at r²SCAN's lattice, and the host's sites and the distances between them are r²SCAN's. At each charge r²SCAN relaxed many starts in the small cell (sites, bonds made or broken, spins and random moves), and the best of those in the main cell. HSE06 then relaxed the best few at the charges that might be stable, with further starts where a carrier might settle on one atom. PBE0, whose gap is wider, relaxed HSE06's lowest states again. Charged cells have Kumagai and Oba's correction (Phys. Rev. B 89, 195205), by our own code, with the static permittivity. Band edges are the perfect crystal's in the same functional, a hybrid's from a coarse mesh plus r²SCAN's change to a fine one, and they aren't shifted to the measured gap. As a check of the size, r²SCAN's lowest structures were relaxed again in the large cell. There is no spin–orbit coupling, dispersion term or vibrational energy. Each run's spin is collinear and fixed. Open shells with no net spin were tried only on dangling bonds in a covalent crystal, or where some moments had turned over by themselves. Holes on separate anions were mostly tried only with parallel spins, so their net spin is undecided.", "known_error": "Against 60 measured levels of pairs, most of them in Si and none a deep one in an oxide, this method's HSE06 missed by 0.09 eV on average and by at most 0.42, so close levels or spins may be in the wrong order, and 14 of the 60 came out metastable or at or beyond a band's edge. Against 18 measured binding energies HSE06 missed by 0.21 eV on average and by at most 0.74, nearly always binding too strongly. Other functionals' values weren't checked against measurements. Levels in wide-gap oxides and nitrides are probably less sure, since they move with the share of exact exchange. The large cell moved about 95% of r²SCAN's levels and bindings by 0.09 eV or less, though it tends to move a layered host's further. Searching 61 defects again, with three times the random moves, found a lower state in HSE06 for 5 of them, by 0.2 to 0.5 eV, and at 7 of 183 stable charges.", "definitions": "The two parts are nearest neighbours of their kinds of site, and an interstitial lies beside its partner or on an atom beside it. A binding energy is the separate parts' energy less the pair's, so it's positive where they attract. At a fixed charge the parts share it in the cheapest way that their counted states allow, which may leave a hole (h⁺) or an electron (e⁻) to the crystal. At a given Fermi level each has its own stable charge, and electrons come and go at that level. A neutral defect is the lowest of its neutral state and its charged ones with their carriers given to the crystal, at the band's edge or self-trapped. Each charge has the lowest sites, shape and spin that were found for it, so a level may join states on unlike sites. Levels are thermodynamic. Stable charges, structures and unlabelled values are HSE06's. A level at or just beyond an edge is of a localised state, and may lie inside the real gap, above all where HSE06's is too narrow. Another functional's values are for the same charges, from its own valence band, and may lie outside its own gap. They're left out where no such state was obtained in it, or its lowest isn't counted. A state isn't counted if a carrier has over 30% of its weight spread on the far half of the atoms, so shallow, hydrogen-like levels are missing, and such a donor or acceptor shows as charged across the gap. Nor is one in which the host breaks down at an extreme charge, by joining its anions with more holes than the parts bring or by further atoms leaving their sites, though most that have a milder charge's shape do count, as do most pairs with v_O at +2. Such states weren't searched in full. A state's energy is its cell's less the perfect cell's, with its electrons exchanged at the valence band's top and no reservoir for its atoms. Its nearest atoms are in Å from its middle. An atom's moment is the spin in its share of the cell, which can be a neighbour's dangling bond's. A small v is a vacancy.", "notes_with_values_in_HSE06_unless_they_name_another_method": ["Some of these results are doubtful; see the notes after them."], "band_gap_eV": {"HSE06": 5.21, "PBE0": 5.97, "r2SCAN": 4.16}, "binding_energies": {"at_fixed_charge": [{"reaction": "F_O(+1) + Sr_Zr(0) + h⁺ → F_O–Sr_Zr(+2)", "doubt": "Undecided, since in HSE06 it would move by -0.6 eV with the rearranged states that aren't counted.", "binding_eV": {"HSE06": 0.78}}, {"reaction": "F_O(+1) + Sr_Zr(0) → F_O–Sr_Zr(+1)", "binding_eV": {"HSE06": 0.51, "PBE0": 0.5, "r2SCAN": 0.41, "r2SCAN_in_the_large_cell": 0.38}}, {"reaction": "F_O(+1) + Sr_Zr(-2) → F_O–Sr_Zr(-1)", "binding_eV": {"HSE06": 0.86, "PBE0": 0.87, "r2SCAN": 0.85, "r2SCAN_in_the_large_cell": 0.86}}], "by_fermi_level_in_HSE06": [{"fermi_level": "the host's own trapped hole's", "reaction": "F_O(+1) + Sr_Zr(+2) + e⁻ → F_O–Sr_Zr(+2)", "doubt": "Undecided, since in HSE06 it would move by -0.8 eV with the rearranged states that aren't counted.", "binding_eV": {"HSE06": 0.43}}, {"fermi_level": "mid-gap", "reaction": "F_O(+1) + Sr_Zr(-2) → F_O–Sr_Zr(-1)", "binding_eV": {"HSE06": 0.86}}, {"fermi_level": "the conduction band's bottom", "reaction": "F_O(0) + Sr_Zr(-2) → F_O–Sr_Zr(-1) + e⁻", "binding_eV": {"HSE06": 0.73}}], "between_neutral_defects_in_HSE06": {"binding_eV": {"HSE06": 4.28}, "with_their_carriers_in_the_crystal": []}, "further_apart_in_r2SCAN": {"charge": -1, "about": "Some pairings beyond nearest neighbours, on the nearest pair's kinds of site, each relaxed once at its spin, with no search. A negative energy means that it's bound more strongly.", "pairings": [{"sites_apart_Å": 3.61, "energy_above_the_nearest_pair_eV": {"r2SCAN": 0.48}}, {"sites_apart_Å": 3.75, "energy_above_the_nearest_pair_eV": {"r2SCAN": 0.57}}, {"sites_apart_Å": 3.96, "energy_above_the_nearest_pair_eV": {"r2SCAN": 0.52}}, {"sites_apart_Å": 4.31, "energy_above_the_nearest_pair_eV": {"r2SCAN": 0.54}}, {"sites_apart_Å": 4.57, "energy_above_the_nearest_pair_eV": {"r2SCAN": 0.54}}, {"sites_apart_Å": 4.81, "energy_above_the_nearest_pair_eV": {"r2SCAN": 0.48}}, {"sites_apart_Å": 4.91, "energy_above_the_nearest_pair_eV": {"r2SCAN": 0.58}}, {"sites_apart_Å": 5.02, "energy_above_the_nearest_pair_eV": {"r2SCAN": 0.56}}]}}, "stable_charges_in_HSE06": [2, 1, -1], "charge_transition_levels": [{"transition": "(+2/+1)", "above_valence_band_eV": {"HSE06": 0.44, "PBE0": 0.82}, "below_conduction_band_in_HSE06_eV": 4.76}, {"transition": "(+1/-1)", "above_valence_band_eV": {"HSE06": 1.1, "PBE0": 1.48, "r2SCAN": 0.29, "r2SCAN_in_the_large_cell": 0.29}, "below_conduction_band_in_HSE06_eV": 4.1}], "levels_of_metastable_charges_between": [{"transition": "(+1/0)", "above_valence_band_eV": {"HSE06": 1.3, "r2SCAN": 0.3}, "below_conduction_band_in_HSE06_eV": 3.91}, {"transition": "(0/-1)", "above_valence_band_eV": {"HSE06": 0.91, "r2SCAN": 0.29}, "below_conduction_band_in_HSE06_eV": 4.3}], "parts_alone": {"F_O": {"stable_charges_in_HSE06": [1, 0], "charge_transition_levels": [{"transition": "(+1/0)", "above_valence_band_eV": {"HSE06": 5.07, "PBE0": 5.48}, "below_conduction_band_in_HSE06_eV": 0.14}]}, "Sr_Zr": {"stable_charges_in_HSE06": [2, 0, -2], "charge_transition_levels": [{"transition": "(+2/0)", "above_valence_band_eV": {"HSE06": 0.35, "PBE0": 0.72}, "below_conduction_band_in_HSE06_eV": 4.86}, {"transition": "(0/-2)", "above_valence_band_eV": {"HSE06": 1.28, "PBE0": 1.67, "r2SCAN": 0.52, "r2SCAN_in_the_large_cell": 0.53}, "below_conduction_band_in_HSE06_eV": 3.93}], "levels_of_metastable_charges_between": [{"transition": "(+2/+1)", "above_valence_band_eV": {"HSE06": 0.53, "PBE0": 0.91}, "below_conduction_band_in_HSE06_eV": 4.68}, {"transition": "(+1/0)", "above_valence_band_eV": {"HSE06": 0.17, "PBE0": 0.54, "r2SCAN": -0.39, "r2SCAN_in_the_large_cell": -0.35}, "below_conduction_band_in_HSE06_eV": 5.03}, {"transition": "(0/-1)", "above_valence_band_eV": {"HSE06": 1.52, "PBE0": 1.9, "r2SCAN": 0.61, "r2SCAN_in_the_large_cell": 0.63}, "below_conduction_band_in_HSE06_eV": 3.69}, {"transition": "(-1/-2)", "above_valence_band_eV": {"HSE06": 1.05, "PBE0": 1.43, "r2SCAN": 0.42, "r2SCAN_in_the_large_cell": 0.43}, "below_conduction_band_in_HSE06_eV": 4.16}]}}, "states": [{"method": "HSE06", "charge": 2, "stable_for_fermi_levels_eV": [0.0, 0.44], "net_spin_μB": 1, "structure": "One Sr lies on a 7-fold site of Zr, with 1 F at 2.29 Å and 6 O at 2.29 to 2.95 Å. One F lies on a 3-fold site of O, with 2 Zr at 2.09 to 2.28 Å, 1 Sr at 2.29 Å and 3 O at 2.48 to 2.67 Å. Those two atoms are 2.29 Å apart. Of the host's other atoms, these have drawn together: O–O from 2.80 to 1.45 Å. Its largest moments, in μB, are 0.55 on O and 0.42 on O.", "energy_eV": {"HSE06": 401.435}, "of_which_Kumagai_Oba_correction_eV": 0.251, "nearest_atoms": ["Sr 0.59 0.93 -0.33", "F -0.59 -0.93 0.33", "Zr -2.38 -1.97 0.08", "Zr 0.27 -1.48 2.37", "O 1.47 2.38 1.21", "O -1.54 1.84 -0.79", "O 1.89 2.43 -1.62", "O 2.23 -0.49 -1.44", "O -1.50 -2.56 1.96", "O 1.78 -0.39 1.41", "O -1.06 -3.37 -0.64", "O -0.95 0.04 2.99", "O -2.91 -0.45 -1.35", "O 1.32 -3.00 1.09", "O -0.05 0.06 -3.07", "O -3.34 -0.34 1.31", "O 0.06 -0.38 -4.45", "O -3.44 2.25 -1.59"], "next_state_found": {"method": "HSE06", "higher_by_eV": {"HSE06": 0.1}, "net_spin_μB": 1, "structure": "One F lies on a 3-fold site of O, with 2 Zr at 2.09 to 2.29 Å, 1 Sr at 2.32 Å and 3 O at 2.49 to 2.68 Å. One Sr lies on a 7-fold site of Zr, with 6 O at 2.26 to 3.06 Å and 1 F at 2.32 Å. Those two atoms are 2.32 Å apart. Of the host's other atoms, these have drawn together: O–O from 2.80 to 1.45 Å. Its largest moments, in μB, are 0.73 on O and 0.22 on O."}}, {"method": "HSE06", "charge": 1, "stable_for_fermi_levels_eV": [0.44, 1.1], "net_spin_μB": 0, "structure": "One Sr lies on a 7-fold site of Zr, with 6 O at 2.26 to 2.95 Å and 1 F at 2.30 Å. One F lies on a 3-fold site of O, with 2 Zr at 2.09 to 2.28 Å, 1 Sr at 2.30 Å and 3 O at 2.48 to 2.68 Å. Those two atoms are 2.30 Å apart. Of the host's other atoms, these have drawn together: O–O from 2.80 to 1.45 Å.", "energy_eV": {"HSE06": 401.879}, "of_which_Kumagai_Oba_correction_eV": 0.051, "nearest_atoms": ["Sr 0.63 0.90 -0.33", "F -0.63 -0.90 0.33", "Zr -2.43 -1.93 0.08", "O -1.35 1.89 -0.82", "Zr 0.22 -1.46 2.37", "O 1.43 2.41 1.21", "O 1.87 2.46 -1.64", "O 2.24 -0.49 -1.46", "O 1.76 -0.38 1.43", "O -1.55 -2.53 1.96", "O -1.12 -3.34 -0.64", "O -1.00 0.06 2.98", "O 1.27 -2.98 1.08", "O -2.97 -0.39 -1.33", "O -0.09 0.10 -3.07", "O -3.40 -0.32 1.30", "O 0.01 -0.35 -4.45"], "next_state_found": {"method": "HSE06", "higher_by_eV": {"HSE06": 0.11}, "net_spin_μB": 0, "structure": "One Sr lies on a 7-fold site of Zr, with 6 O at 2.27 to 2.66 Å and 1 F at 2.42 Å. One O lies between the sites, with 1 O at 1.45 Å, 1 Zr at 2.10 Å and 1 Sr at 2.66 Å. One F lies on a 3-fold site of O, with 2 Zr at 2.17 Å, 1 Sr at 2.42 Å and 7 O at 2.61 to 2.79 Å. A 3-fold site of O is empty, 2.00 Å from the Sr, 1.19 Å from the O and 3.00 Å from the F."}}, {"method": "HSE06", "charge": 0, "stable_for_fermi_levels_eV": null, "net_spin_μB": 1, "structure": "One Sr lies on a 7-fold site of Zr, with 1 F at 2.30 Å and 6 O at 2.32 to 2.48 Å. One F lies on a 3-fold site of O, with 2 Zr at 2.09 to 2.23 Å, 1 Sr at 2.30 Å and 3 O at 2.45 to 2.70 Å. Those two atoms are 2.30 Å apart. Its largest moments, in μB, are 0.56 on O and 0.41 on O.", "energy_eV": {"HSE06": 403.176}, "of_which_Kumagai_Oba_correction_eV": 0}, {"method": "HSE06", "charge": -1, "stable_for_fermi_levels_eV": [1.1, 5.21], "net_spin_μB": 0, "structure": "One F lies on a 3-fold site of O, with 2 Zr at 2.09 to 2.22 Å, 1 Sr at 2.31 Å and 3 O at 2.45 to 2.70 Å. One Sr lies on a 7-fold site of Zr, with 6 O at 2.28 to 2.46 Å and 1 F at 2.31 Å. Those two atoms are 2.31 Å apart.", "energy_eV": {"HSE06": 404.086}, "of_which_Kumagai_Oba_correction_eV": 0.097, "nearest_atoms": ["F -0.64 -0.89 0.37", "Sr 0.64 0.89 -0.37", "Zr -2.42 -1.93 0.04", "Zr 0.23 -1.46 2.33", "O -1.35 1.92 -0.76", "O 1.45 2.43 1.19", "O 1.89 2.48 -1.68", "O -0.23 0.03 -2.45", "O 2.33 -0.45 -1.49", "O -1.54 -2.54 1.93", "O 1.78 -0.38 1.40", "O -1.12 -3.33 -0.69", "O -0.98 0.08 2.94", "O 1.28 -2.97 1.03", "O -3.38 -0.30 1.26", "O -2.99 -0.40 -1.36"], "next_state_found": {"method": "HSE06", "higher_by_eV": {"HSE06": 0.04}, "net_spin_μB": 0, "structure": "One F lies on a 3-fold site of O, with 2 Zr at 2.17 to 2.18 Å, 1 Sr at 2.43 Å and 6 O at 2.64 to 2.80 Å. One Sr lies on a 7-fold site of Zr, with 6 O at 2.29 to 2.46 Å and 1 F at 2.43 Å. Those two atoms are 2.43 Å apart."}}, {"method": "HSE06", "charge": -3, "stable_for_fermi_levels_eV": null, "net_spin_μB": 0, "structure": "One F lies between the sites, with 2 Zr at 2.18 to 2.19 Å, 4 O at 2.42 to 2.79 Å and 1 Sr at 2.48 Å. One Sr lies on a 7-fold site of Zr, with 7 O at 2.29 to 2.48 Å and 1 F at 2.48 Å. A 3-fold site of O is empty, 1.32 Å from the F and 3.73 Å from the Sr. Those two atoms are 2.48 Å apart.", "energy_eV": {"HSE06": 415.994}, "of_which_Kumagai_Oba_correction_eV": 0.691}], "search": {"charges_tried": [-3, -2, -1, 0, 1, 2], "r2SCAN_relaxations_in_the_small_cell": 377, "r2SCAN_relaxations_in_the_main_cell": 31, "HSE06_relaxations": 30}, "host_crystal": {"lattice": "relaxed in r²SCAN", "primitive_cell_Å": ["5.1540 0.0000 -0.0098", "0.0000 5.2256 0.0000", "-0.8618 0.0000 5.2606"], "atoms_Å": ["Zr 0.9036 0.2201 1.5249", "Zr 3.3885 5.0055 3.7259", "Zr 3.8195 2.8328 1.0956", "Zr 0.4727 2.3927 4.1552", "O -0.1904 3.8812 2.7459", "O 4.4826 1.3444 2.5049", "O 4.0516 1.2684 5.1352", "O 0.2405 3.9572 0.1156", "O 1.6574 0.8734 3.4432", "O 2.6348 4.3522 1.8076", "O 2.2039 3.4861 4.4379", "O 2.0883 1.7394 0.8129"], "static_permittivity_in_r2SCAN_xx_yy_zz": [22.5, 21.0, 16.8], "supercells": {"small": {"atoms": 72, "nearest_image_Å": 9.6}, "main": {"atoms": 144, "nearest_image_Å": 12.5, "matrix": [[-1, -2, -1], [1, -2, 1], [-2, 1, 1]], "k_point": [0.23, -0.23, 0.208]}, "large": {"atoms": 288, "nearest_image_Å": 16}}}, "notes_on_the_results": {"notes_with_values_in_HSE06_unless_they_name_another_method": ["F_O–Sr_Zr(+2) has more bonds between the host's anions than at -1, so its further holes may be held by the rearranged host as much as by the defect.", "F_O–Sr_Zr(+1) has more bonds between the host's anions than at -1, so its further holes may be held by the rearranged host as much as by the defect.", "Sr_Zr(+2) has more bonds between the host's anions than at -2, so its further holes may be held by the rearranged host as much as by the defect.", "Sr_Zr(0) has more of the host's atoms off their sites than at -2, so its further carriers may be held by the rearranged host as much as by the defect.", "Sr_Zr(+1) has a state in which atoms of the host have joined or left their sites to take the further holes, which isn't counted. It would lie under the less positive charges for a Fermi level below 0.81 eV.", "Sr_Zr(+2) has a state in which atoms of the host have joined or left their sites to take the further holes, which isn't counted. It would lie under the less positive charges for a Fermi level below 0.77 eV. The state that is given lies 0.84 eV above it.", "In HSE06 the host traps a hole by itself, 0.17 eV from the band's edge, so a further one that a defect holds no more than 0.05 eV deeper isn't counted."]}, "run_times": ["search of many r²SCAN relaxations, four at a time, in the small cell, 10 runs (72 atoms): 713 to 1,395 s each on 16 vCPUs (AMD EPYC).", "r²SCAN relaxation, in the main cell, 40 runs: 39 to 283 s each on 8 vCPUs (AMD EPYC, Intel Xeon).", "HSE06 band edges, in the primitive cell (12 atoms): 15 s on 32 vCPUs (AMD EPYC).", "r²SCAN band edges, in the primitive cell, 2 runs (12 atoms): 4 to 33 s each on 32 vCPUs (AMD EPYC).", "HSE06 relaxation, in the main cell, 31 runs: 6 to 40 s each on one H100.", "r²SCAN relaxation, in the large cell, 4 runs: 4 to 12 s each on one H100.", "PBE0 relaxation, in the main cell, 4 runs: 6 to 13 s each on one H100.", "PBE0 band edges, in the primitive cell (12 atoms): 13 s on 32 vCPUs (AMD EPYC)."]}